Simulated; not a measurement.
{"formula": "NaNdTiO4", "space_group": "P4/nmm", "property": "band gap", "method": {"name": "HSE06, without phonons or spin–orbit coupling", "program": "our DFT code"}, "notes": ["HSE06's band edges were sought on its k-mesh, at points where the ground state's bands lie at or near their edges, and where its own levels pointed to a narrower gap. So a place that symmetry doesn't fix is usually taken from those bands, and is only rough.", "Real 4f levels can lie within the gap, and absorb light below it.", "Coordinates of k are in the reciprocal axes of the conventional cell.", "The remaining notes are on the crystal's structure and ground state.", "Nd is calculated as trivalent, with its 4f electrons held in the core, so their moment and levels are left out. Its PAW file is pslibrary's, regenerated with an added f projector that was set by agreement with VASP."], "values": {"band_gap_eV": 4.28, "gap_type": "indirect", "valence_top_at": "near k = (0.15, 0, 0)", "conduction_bottom_at": "Γ", "least_direct_gap_eV": 4.34, "least_direct_gap_at": "Γ"}, "structure": {"origin_choice": 2, "cell": {"a": 3.722, "c": 13.024}, "sites": [["Na", "2c", 0.25, 0.25, 0.0825], ["Nd", "2c", 0.25, 0.25, 0.3912], ["Ti", "2c", 0.25, 0.25, 0.773], ["O", "2c", 0.25, 0.25, 0.5704], ["O", "2c", 0.25, 0.25, 0.9071], ["O", "4f", 0.75, 0.25, 0.2645]], "relaxed_in": "r²SCAN", "starting_structure": "a calculated one from the Materials Project"}, "ground_state": {"method": "r²SCAN", "program": "our DFT code", "energy_above_hull_meV_per_atom": 0, "band_gap_eV": 3.04, "magnetic_order_without_4f_moments": "none"}, "notes_on_the_results": {"notes": ["At their nearest, the two edges' k-points lie 0.25 Å⁻¹ apart."], "on_the_method": {"known_error": "In our tests on 35 oxides of early transition metals to which it gave over 4 eV, HSE06's gap was always wider than the measured one, mostly an edge of absorption, by 1.0 eV on average."}}, "run_times": {"this_property": ["Our DFT code, HSE06 single point with band energies (14 atoms, 36 k-points, bands at 3 k-points): 42 s on 16 vCPUs (AMD EPYC)."]}}